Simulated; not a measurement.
{"material": "Ruddlesden–Popper Sr₂TiO₄, as a (001) film at −2% biaxial strain", "wanted": "its permittivity, soft modes and gap, as a capacitor's dielectric", "series": ["Ruddlesden–Popper Sr₂TiO₄, as a (001) film under biaxial strain: the strain changes", "Ruddlesden–Popper A₂TiO₄, as a (001) film at −2% biaxial strain: A changes", "Ruddlesden–Popper Sr₂MO₄, as a (001) film at −2% biaxial strain: M changes", "Ruddlesden–Popper Srₙ₊₁TiₙO₃ₙ₊₁, as a (001) film at −2% biaxial strain: n changes"], "method": "Plane-wave PAW DFT in VASP 6.6.1 (a patched build, r10), at 0 K and without spin, in a neutral periodic cell, Sr₈Ti₄O₁₆. It has a cutoff of 600 eV, mostly the GW potentials, a correction for Pulay stress, and 8 k-points, moved a quarter of a step off Γ. The learned potential PET-MAD searched for distortions from 33 shaken starts, and PBEsol relaxed its lowest minimum. Each functional relaxed the atoms and the lattice itself, and went on downhill wherever a vibration at Γ was unstable, alone or with a strain, whose stiffness was taken from the learned potential. So only distortions with this cell's period were tried. The film is a bulk cell with no surfaces, which can stretch and shear out of its plane. Its strain is counted from the stress-free cell's lattice in the same functional, made tetragonal at its own volume, and is positive in tension. Force constants are by central differences: along all 81 directions in PBEsol, and along the soft and polar ones (14 in r²SCAN+rVV10 and 14 in the LDA) in the others, with PBEsol's between the rest. Optical permittivities and Born charges are by perturbation theory, which VASP doesn't have for meta-GGAs. So each permittivity that is labelled r²SCAN+rVV10 has that functional's structure and forces, but PBEsol's optical part and Born charges on that structure. For fields of 1 MV/cm, the atoms are relaxed at fixed strain under the field's forces on their zero-field Born charges, with the symmetry that the field leaves. Gaps are on a finer mesh through Γ. A hybrid's is for the r²SCAN+rVV10 structure, as PBEsol's gap there plus the hybrid's change from it on a coarse mesh. The dielectric-dependent hybrid is PBE0 with its share of exact exchange set to 1 over PBEsol's mean optical permittivity there.", "definitions": "Permittivities are relative and at fixed strain, for one domain with classical ions at 0 K, and have no part from moving walls, hopping defects or carriers. a, b and c are the conventional axes of the ideal Ruddlesden–Popper structure, as this cell deforms them. Where it shears them, values along a, b and c are along the three perpendicular directions that lie nearest to them. A mean is a third of the trace. A numerical range is for every force constant being 0.1 eV/Å² stiffer or softer, and a permittivity is given as over a value where a direction that carries a dipole is too flat to resolve. The permittivity between two fields is the change in electric displacement over the change in field, each applied to the relaxed cell. An axis's soft mode is the lowest transverse vibration that gives at least a tenth of the ions' permittivity along it, or else the one that gives most. Where several give about a tenth, a slight change in the forces can change which that is. Even with no strain, a film's plane can split equal vibrations, and so their share. A negative frequency is an imaginary one. A polar distortion is one that allows a polarisation which the ions on their ideal sites wouldn't, and may be only a dopant's off-centring. Shifts are from the nearest ideal sites, less the anions' mean shift. Their polarisation has no part from the electrons, and includes that of the atoms that move around a dopant or vacancy, which isn't ferroelectricity. Space groups hold within 0.012 Å, and coordinations are Hoppe's effective ones. A cell's framework is the bonds of the cations on Ti's sites, up to 1.3 times each one's mean length. The cell counts as its phase while it keeps most of the ideal framework's bonds, gains few others, and keeps roughly its shape, so it may be tilted, distorted, or rebuilt around a dopant.", "known_errors": ["Against measurements, where the first method is judged by marks that were set beforehand. In these checks alone, a cell with any polar distortion counts as having a 1/ε of 0, since none of the measured crystals is ferroelectric.", "1/ε of titanates and KTaO₃ at room temperature, in r²SCAN+rVV10, PBEsol and the LDA: 5 values are off by a mean 46%, 61% and 32%, or with signs −43%, −61% and −12% (mark 20%). That misses. Scored again afterwards, with each polar cell's own permittivity: 5 values are off by a mean 36%, 42% and 32%, or with signs −33%, −41% and −12%.", "1/ε of rutile, titanates and BaZrO₃ under 50 K, in r²SCAN+rVV10, PBEsol and the LDA: 6 values are off by a mean 32%, 49% and 31%, or with signs −27%, −49% and −2.7% (mark 20%). That misses.", "1/ε between undoped oxides or their axes, in r²SCAN+rVV10, PBEsol and the LDA: 20 changes are off by 23%, 24% and 26% of their mean size (mark 50%); the sign is right in 20, 20 and 20 of 20 (mark 80%). That passes. Scored again afterwards, with each polar cell's own permittivity: 20 changes are off by 24%, 26% and 26% of their mean size; the sign is right in 20, 19 and 20 of 20.", "Whether a crystal, alloy or strained film is ferroelectric when cold, in r²SCAN+rVV10, PBEsol and the LDA: it's right in 17, 15 and 17 of 19 (mark 80%). That passes.", "Anatase's soft mode under strain, with no measurement on strained rutile, in r²SCAN+rVV10, PBEsol and the LDA: 3 changes are off by 113%, 121% and 62% of their mean size (mark 50%); the sign is right in 3, 3 and 3 of 3 (mark 100%). That misses.", "SrTiO₃'s permittivity between ±1 MV/cm at room temperature, from a fit that is probably extrapolated, and which of two directions in rutile a field lowers more, in r²SCAN+rVV10, PBEsol and the LDA: 1 value is off by 39%, 54% and 17%, or with signs 39%, 54% and 17% (mark 30%); the sign is right in 1, 1 and 1 of 1 (mark 100%). That misses.", "Undoped oxides' soft modes at room temperature, in r²SCAN+rVV10, PBEsol and the LDA: 11 values are off by a mean 17%, 27% and 15%, or with signs −14%, −27% and −9% (mark 15%). That misses.", "Lattice constants from rutile to RuO₂, IrO₂ and SnO₂, in r²SCAN+rVV10, PBEsol and the LDA: 6 changes are off by 10%, 17% and 16% of their mean size (mark 20%); the sign is right in 6, 6 and 6 of 6 (mark 100%). That passes.", "Undoped oxides' lattice constants at room temperature, in r²SCAN+rVV10, PBEsol and the LDA: 12 values are off by a mean 0.2%, 0.3% and 1.2%, or with signs −0.2%, −0.3% and −1.2% (mark 0.5%). That passes.", "Undoped oxides' optical permittivity, which for the first method is PBEsol's on its structure, in r²SCAN+rVV10, PBEsol and the LDA: 7 values are off by a mean 15%, 16% and 15%, or with signs 15%, 16% and 15% (mark 10%). That misses.", "Undoped oxides' gaps, mostly optical ones, in HSE06, the dielectric-dependent hybrid, r²SCAN+rVV10, PBEsol and the LDA: 18 values are off by a mean 8%, 6%, 29%, 42% and 40%, or with signs −2.6%, 3.0%, −29%, −42% and −40% (mark 10%); 11 changes are off by 38%, 20%, 38%, 48% and 43% of their mean size (mark 50%); the sign is right in 10, 11, 10, 9 and 10 of 11 (mark 80%). That passes.", "A ferroelectric cell's permittivity is that of one frozen domain. So a dopant or strain that makes it more polar can lower it here, and yet raise it at room temperature, by bringing the Curie point nearer. No such permittivity has a check against measurements.", "A finer k-mesh moved a soft mode's force constant by up to 0.1 eV/Å² in rutile, anatase and SrTiO₃, which is about 3% of a permittivity of 100, and 30% of one of 1,000. Equivalent axes can differ by as much. Four cases were repeated whole on finer meshes, which moved their gaps by under 1%.", "In the first 63 repeats in Quantum ESPRESSO, with other potentials, PBEsol's 1/ε differed by a median 3%. Soft crystals differed more: KTaO₃'s permittivity was about 330 here and 2,500 there, and BaO's 109 and 75.", "The learned potential slightly favours polar forms. Of the first 135 cells that were searched again from another seed, two ended lower, by 1 and 4 meV per formula unit. "], "static_permittivity_normal_to_the_film": {"r²SCAN+rVV10": 21.9, "PBEsol": 23.2, "LDA": 21.6}, "static_permittivity_along_a_b_c": {"r²SCAN+rVV10": [41.8, 41.8, 21.9], "PBEsol": [47.9, 47.9, 23.2], "LDA": [42.2, 42.2, 21.6]}, "mean_static_permittivity": {"r²SCAN+rVV10": 35.2, "PBEsol": 39.7, "LDA": 35.3}, "optical_permittivity_along_a_b_c": {"PBEsol on the r²SCAN+rVV10 structure": [5.2, 5.2, 4.79], "PBEsol": [5.2, 5.2, 4.8], "LDA": [5.21, 5.21, 4.81]}, "normal to the film": {"static_permittivity's_numerical_range": {"r²SCAN+rVV10": [21.6, 22.1], "PBEsol": [23.0, 23.5], "LDA": [21.4, 21.8]}, "permittivity_between_fields_of_±1_MV_per_cm": {"r²SCAN+rVV10": 21.8, "PBEsol": 23.2, "LDA": 21.5}, "polarisation_gained_in_each_field_uC_per_cm2": {"r²SCAN+rVV10": [1.85, 1.85], "PBEsol": [1.96, 1.96], "LDA": [1.82, 1.82]}, "energy_stored_in_each_field_J_per_cm3": {"r²SCAN+rVV10": [0.92, 0.92], "PBEsol": [0.98, 0.98], "LDA": [0.91, 0.91]}}, "soft_mode_along_a_b_c_per_cm": {"r²SCAN+rVV10": [179, 179, 219], "PBEsol": [165, 165, 210], "LDA": [175, 175, 221]}, "its_share_of_the_ions'_permittivity": {"r²SCAN+rVV10": [0.36, 0.36, 0.33], "PBEsol": [0.46, 0.46, 0.36], "LDA": [0.4, 0.4, 0.35]}, "the_cell's_lowest_and_highest_optical_vibration_per_cm": {"PBEsol": [52, 880]}, "gap_eV": {"r²SCAN+rVV10": 2.57, "PBEsol": 2.12, "LDA": 2.12, "HSE06": 3.69, "dielectric-dependent hybrid": 3.95}, "dielectric-dependent_hybrid's_share_of_exact_exchange": 0.198, "space_group": {"r²SCAN+rVV10": "I4/mmm", "PBEsol": "I4/mmm", "LDA": "I4/mmm"}, "a_b_c_A": {"r²SCAN+rVV10": [3.798, 3.798, 12.726], "PBEsol": [3.795, 3.795, 12.67], "LDA": [3.758, 3.758, 12.544]}, "angles_deg": {"r²SCAN+rVV10": [90.0, 90.0, 90.0], "PBEsol": [90.0, 90.0, 90.0], "LDA": [90.0, 90.0, 90.0]}, "volume_per_formula_unit_A3": {"r²SCAN+rVV10": 91.81, "PBEsol": 91.22, "LDA": 88.56}, "mean_polar_shift_of_Ti_along_a_b_c_A": {"r²SCAN+rVV10": [0.0, 0.0, 0.0], "PBEsol": [0.0, 0.0, 0.0], "LDA": [0.0, 0.0, 0.0]}, "mean_angle_at_the_anions_that_join_octahedra_deg": {"r²SCAN+rVV10": 180.0, "PBEsol": 180.0, "LDA": 180.0}, "as_a_film": {"normal_along_a_b_c": [0.0, 0.0, 1.0], "mean_stress_in_the_plane_GPa": {"r²SCAN+rVV10": -6.5, "PBEsol": -6.2, "LDA": -6.9}, "energy_over_the_stress-free_cell_meV_per_formula_unit": {"r²SCAN+rVV10": 73.0, "PBEsol": 69.7, "LDA": 74.8}}, "what_explains_them_in_r²SCAN+rVV10": {"by_element": {"Sr": {"mean_bond_A": 2.646, "shortest_bond_A": 2.484, "coordination": 8.8, "largest_shift_A": 0.05, "mean_PBEsol_born_charge_along_a_b_c_e": [2.4, 2.4, 2.68]}, "Ti": {"mean_bond_A": 1.928, "shortest_bond_A": 1.899, "coordination": 5.9, "largest_shift_A": 0.0, "mean_PBEsol_born_charge_along_a_b_c_e": [7.26, 7.26, 4.94]}, "O": {"largest_shift_A": 0.04, "mean_PBEsol_born_charge_along_a_b_c_e": [-3.02, -3.02, -2.58]}}, "framework's_bonds": {"ideal": 24, "lost": 0, "new": 0}, "valence_edge": {"over_the_mean_potential_at_the_oxygen_cores_eV": 121.81, "elements'_shares": {"O": 0.97}}, "conduction_edge": {"over_the_mean_potential_at_the_oxygen_cores_eV": 124.38, "elements'_shares": {"Ti": 0.95}}}, "changes": {"from": "Ruddlesden–Popper Sr₂TiO₄, as a (001) film at 0% biaxial strain", "1000 over the static permittivity normal to the film": {"r²SCAN+rVV10": -7.3, "PBEsol": -7.3, "LDA": -7.7, "methods_agree_on_the_sign": "yes"}, "1000 over the mean static permittivity": {"r²SCAN+rVV10": 9.6, "PBEsol": 9.8, "LDA": 8.7, "methods_agree_on_the_sign": "yes"}, "the permittivity between fields of ±1 MV/cm normal to the film": {"r²SCAN+rVV10": 2.9, "PBEsol": 3.4, "LDA": 3.0, "methods_agree_on_the_sign": "yes"}, "the gap, in eV": {"r²SCAN+rVV10": 0.14, "PBEsol": 0.12, "LDA": 0.13, "HSE06": 0.14, "dielectric-dependent hybrid": 0.13, "methods_agree_on_the_sign": "yes"}}, "r²SCAN+rVV10_structure": {"cell_A": [[3.798, 3.798, 0.0], [3.798, -3.798, 0.0], [0.0, 0.0, -12.726]], "fractional_positions": {"Sr": "0.0000 0.5000 0.1467; 0.0000 0.5000 0.8533; 0.5000 0.0000 0.1467; 0.5000 0.0000 0.8533; 0.0000 0.0000 0.6467; 0.0000 0.0000 0.3533; 0.5000 0.5000 0.6467; 0.5000 0.5000 0.3533", "Ti": "0.0000 0.5000 0.5000; 0.5000 0.0000 0.5000; 0.0000 0.0000 0.0000; 0.5000 0.5000 0.0000", "O": "0.0000 0.5000 0.6581; 0.0000 0.5000 0.3419; 0.2500 0.2500 0.5000; 0.0000 0.0000 0.1581; 0.0000 0.0000 0.8419; 0.5000 0.0000 0.6581; 0.5000 0.0000 0.3419; 0.2500 0.2500 0.0000; 0.2500 0.7500 0.5000; 0.2500 0.7500 0.0000; 0.7500 0.2500 0.5000; 0.7500 0.7500 0.5000; 0.5000 0.5000 0.1581; 0.5000 0.5000 0.8419; 0.7500 0.7500 0.0000; 0.7500 0.2500 0.0000"}}, "run_times": ["a search with the learned potential PET-MAD, 2 runs (28 atoms): 63 to 77 s each on 16 vCPUs (AMD EPYC, Intel Xeon).", "PBEsol relaxation in VASP, 4 runs (28 atoms): 196 to 281 s each on 16 vCPUs (AMD EPYC, Intel Xeon).", "PBEsol forces on displaced atoms in VASP, 2 runs (28 atoms): 1,040 to 1,192 s each on 16 vCPUs (AMD EPYC).", "r²SCAN+rVV10 relaxation in VASP, 2 runs (28 atoms): 786 to 939 s each on 16 vCPUs (AMD EPYC).", "PBEsol permittivity and Born charges by perturbation theory in VASP, 3 runs (28 atoms): 808 to 2,851 s each on 16 vCPUs (AMD EPYC, Intel Xeon).", "r²SCAN+rVV10 forces on displaced atoms in VASP, 4 runs (28 atoms): 754 to 951 s each on 16 vCPUs (AMD EPYC, Intel Xeon).", "r²SCAN+rVV10 relaxation under constant forces in VASP (28 atoms): 698 s on 16 vCPUs (Intel Xeon).", "r²SCAN+rVV10 levels on a fine mesh in VASP (28 atoms): 615 s on 16 vCPUs (AMD EPYC).", "PBEsol relaxation under constant forces in VASP (28 atoms): 323 s on 16 vCPUs (AMD EPYC).", "PBEsol levels on a fine mesh in VASP, 3 runs (28 atoms): 172 to 324 s each on 16 vCPUs (AMD EPYC, Intel Xeon).", "LDA relaxation in VASP, 2 runs (28 atoms): 206 to 342 s each on 16 vCPUs (AMD EPYC).", "LDA forces on displaced atoms in VASP, 2 runs (28 atoms): 329 to 486 s each on 16 vCPUs (AMD EPYC, Intel Xeon).", "LDA permittivity and Born charges by perturbation theory in VASP (28 atoms): 1,162 s on 16 vCPUs (AMD EPYC).", "LDA relaxation under constant forces in VASP (28 atoms): 224 s on 16 vCPUs (AMD EPYC).", "LDA levels on a fine mesh in VASP (28 atoms): 157 s on 16 vCPUs (Intel Xeon).", "HSE06 single point in VASP, 2 runs (28 atoms): 678 to 1,003 s each on 32 vCPUs (AMD EPYC, Intel Xeon).", "dielectric-dependent hybrid single point in VASP (28 atoms): 976 s on 32 vCPUs (AMD EPYC)."]}